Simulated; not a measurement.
{"formula": "TaRuB", "space_group": "Pmma", "property": "orbital make-up of the electronic states", "method": {"name": "r²SCAN, with Löwdin's projections of the states", "program": "our DFT code", "known_error": "In our tests on 61 crystals, our DFT code and VASP agreed within 0.05 eV on a centre and 1 point on a share nine times in ten, but another choice of orbitals often changes a share by 10 to 60% of itself, and typically moves a centre by 0.1 eV, or by 0.3 for an early metal's d and 0.7 for a metal's p."}, "notes": ["Our DFT code projects the states on free atoms' orbitals, made orthogonal by Löwdin's method, and our own script averages over energy, so counts and shares are approximate.", "A shell's centre is the mean energy of the middle 80% of its filled states, over all its element's atoms, and its marks are the means around their 10% and 90% points. Its count includes its share of the bonds, so a formally empty shell has one too.", "Energies are from the Fermi level, and states are counted down to −12 eV, or −17 for Ta 5d and B 2p. A shell may have gaps between its marks, so its centre is a mean and needn't be a level. Weight in a distant band can pull a mark far out, and the centre too.", "Densities of states are of both spins, and are converged to about 5%, except beside narrow peaks and in dips. Those at the Fermi level are averaged over about 0.1 eV, so beside a steep edge they take in its tail.", "The rest of the states lies in shells that aren't named, such as most elements' outer s, or in no orbital, as between the atoms. Most metals' empty p shells aren't projected on, so their neighbours' counts and shares take in part of that weight.", "These states are calculated without spin–orbit coupling, which would split Ta 5d.", "The remaining notes are on the crystal's structure and ground state.", "A real form can lie above another if it is made at high pressure or temperature. DFT can also misrank two forms, as r²SCAN puts rutile above anatase, and hcp Co above bcc."], "caution": "The crystal's structure or ground state is in some doubt; see the notes after the results.", "values": {"filled_shells": {"Ta 5d": {"electrons_per_atom": 3.8, "centre_eV": -3.88, "lower_mark_eV": -7.6, "upper_mark_eV": -1.3}, "Ru 4d": {"electrons_per_atom": 7.2, "centre_eV": -3.76, "lower_mark_eV": -6.4, "upper_mark_eV": -1.5}, "B 2p": {"electrons_per_atom": 2.6, "centre_eV": -4.81, "lower_mark_eV": -7.7, "upper_mark_eV": -2.0}}, "states_at_the_fermi_level_per_eV_per_atom": 0.53, "mean_states_per_eV_per_atom_in_ranges_from_the_fermi_level": {"−1.5 to 0 eV": 0.26, "−0.3 to 0 eV": 0.38, "0 to 0.3 eV": 0.64, "0 to 1.5 eV": 0.65}, "shares_at_the_fermi_level_percent": {"Ru 4d": 47, "Ta 5d": 40, "B 2p": 7, "the rest": 5}, "states_at_the_fermi_level_per_eV_per_atom_of_its_element": {"Ta 5d": 0.63, "Ru 4d": 0.75, "B 2p": 0.11}}, "structure": {"cell": {"a": 10.823, "b": 3.18, "c": 6.323}, "sites": [["Ta", "2e", 0.25, 0, 0.1443], ["Ta", "4i", 0.044, 0, 0.7775], ["Ru", "2f", 0.25, 0.5, 0.7984], ["Ru", "4j", 0.1251, 0.5, 0.4263], ["B", "2e", 0.25, 0, 0.5508], ["B", "4j", 0.0841, 0.5, 0.05]], "relaxed_in": "r²SCAN", "starting_structure": "a calculated one from the Materials Project"}, "ground_state": {"method": "r²SCAN", "program": "our DFT code", "energy_above_hull_meV_per_atom": 15, "magnetic_order": "none"}, "notes_on_the_results": {"notes": ["Within 1.5 eV of the Fermi level the density of states, per eV and atom and averaged over about 0.1 eV, is highest (0.86) at +1.35 eV. Within 1.5 eV of the Fermi level it is lowest (0.15) at −0.75 eV.", "The remaining notes are on the crystal's structure and ground state.", "The crystal lies 15 meV per atom above another structure of this formula, one from the Materials Project in space group Pbam."]}, "run_times": {"this_property": ["Our DFT code, r²SCAN single point with density of states (18 atoms, 264 k-points, 1,386-point k-mesh for the density of states): 39 s on 16 vCPUs (AMD EPYC)."]}}